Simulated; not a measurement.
{"material": "bilayer ReAg₂Cl₆", "family": "bilayers of layered halides, oxides and other crystals", "design": {"layer": "ReAg2Cl6"}, "joint": "bilayer ReAg₂Cl₆", "method": "Two layers in vacuum, at 0 K, with their atoms and lattice relaxed in r²SCAN+rVV10 (PAW, 500 eV, and 700 eV for the lattice). They are also pressed up to 1.2 Å closer and relaxed again, and the lower minimum is kept. Stiffnesses are those between the layers' centres of mass, with each plane of atoms free to move as a whole, and that for shear is the mean of two directions. The parted layers keep the joint's lattice. Where a crystal has two unlike gaps that alternate, only one is calculated. Band gaps are found on a k-mesh, where any spin–orbit shift is r²SCAN's, and any shift to HSE06 is interpolated from a mesh that may be coarser. Energies and forces have no spin–orbit coupling or dipole correction. No other stacking, magnetic order or charge-density wave is sought.", "check_against_measurements": {"summary": "The gap was compared with those of 43 bulk crystals (Crystallography Open Database), 36 of them with halogens outermost. On the 40 that gave a value it was 0.02 Å too wide on average, and 0.11 Å off in a change between two of them, against 1.0 Å for predicting none. Only three had gaps under 2 Å, which came out about 0.16 Å too narrow, and without them the error is 0.09 Å against 0.46. All but one had at most 8 atoms in a layer's cell, as only half of the list does. The comparison leaves out hydroxides, which are unchecked, and five layers with pnictogens outermost that had been compared earlier, one of which was 1.1 Å wider than its bulk crystal. The stiffnesses were compared with 13 crystals' each, nearly all from a bulk crystal's elastic constants or vibrations, which needn't be a bilayer's. A change in the shear stiffness was off by a factor of 2.3, against 2.7 for predicting none, and one in the normal stiffness by a factor of 2.6, which is no better than predicting none. Without that same pnictogen the factors are 1.5 and 1.9. The work of separation is unchecked.", "properties": {"gap between the layers": {"bar": "met", "least_change_taken_as_resolved": "0.35 Å"}}, "failed": {"normal stiffness": "an error in a change of 0.96 in the logarithm, against a bar of 0.25 and 0.88 for predicting no change"}}, "caution": "Some of these results are doubtful; see the notes after them.", "start": "The layers began as they lie in a measured crystal, of space group 148 (the Crystallography Open Database's entry 4508861; Martínez-Lillo et al., Crystal Growth & Design, 2006). Their gap began at 2.86 Å. Once relaxed, they were pressed 1.2 Å closer and relaxed again, which led to the same energy, within 0.002 J/m².", "spins": "The spins began parallel. In one layer as it began, they lower the cell's energy by 1.24 eV. The cell's moment is 6.00 μB.", "k_mesh": [10, 10], "values": {"normal_stiffness_GPa_per_nm": 46.2, "breathing_mode_per_cm": 34.7, "breathing_mode_share_of_rigid_motion": 0.48, "shear_stiffness_GPa_per_nm": 18.6, "shear_modes_per_cm": [19.6, 19.6], "gap_between_outermost_nuclei_angstrom": 2.78, "nearest_atoms": "Cl–Cl", "nearest_distance_angstrom": 3.53, "work_of_separation_J_per_m2": 0.24, "rigid_pull_angstrom_and_J_per_m2": [[-0.3595, 0.0564], [-0.1795, 0.0116], [0.0005, 0.0], [0.1805, 0.0081], [0.3605, 0.0267], [0.5405, 0.05], [0.7205, 0.0743], [0.9005, 0.0975], [1.0805, 0.1186]], "one_layer_as_it_lies_in_the_joint": {"method": "HSE06 without spin–orbit coupling", "band_gap_eV": 2.64}, "bilayer": {"method": "HSE06 without spin–orbit coupling", "band_gap_eV": 2.54}}, "structure_before_relaxing": {"lattice_angstrom": [[6.573, 0.0, 0.0], [-3.2865, 5.6924, 0.0], [0.0, 0.0, 22.68]], "symbols": ["Ag", "Cl", "Cl", "Cl", "Re", "Cl", "Cl", "Cl", "Ag", "Ag", "Cl", "Cl", "Cl", "Re", "Cl", "Cl", "Cl", "Ag"], "positions_angstrom": [[0.0, 0.0, 7.42], [1.383, 2.163, 7.192], [4.468, 3.413, 7.192], [4.009, 0.117, 7.192], [3.286, 1.897, 8.552], [2.564, 3.678, 9.911], [2.105, 0.382, 9.911], [5.19, 1.632, 9.911], [0.0, 3.795, 9.683], [3.286, 1.897, 12.997], [-1.903, 4.06, 12.769], [1.181, 5.311, 12.769], [0.722, 2.014, 12.769], [0.0, 3.795, 14.128], [-0.722, 5.576, 15.488], [-1.181, 2.279, 15.488], [1.903, 3.53, 15.488], [0.0, 0.0, 15.26]], "layer": [0, 0, 0, 0, 0, 0, 0, 0, 0, 1, 1, 1, 1, 1, 1, 1, 1, 1]}, "structure": {"lattice_angstrom": [[6.5705, 0.0, 0.0], [-3.2852, 5.6902, 0.0], [0.0, 0.0, 22.68]], "symbols": ["Ag", "Cl", "Cl", "Cl", "Re", "Cl", "Cl", "Cl", "Ag", "Ag", "Cl", "Cl", "Cl", "Re", "Cl", "Cl", "Cl", "Ag"], "positions_angstrom": [[0.0, 0.0, 8.049], [1.36, 2.112, 7.208], [4.434, 3.457, 7.208], [4.062, 0.122, 7.208], [3.285, 1.897, 8.557], [2.519, 3.658, 9.95], [2.143, 0.353, 9.95], [5.193, 1.68, 9.95], [0.0, 3.793, 9.284], [3.285, 1.897, 13.395], [-1.908, 4.01, 12.73], [1.142, 5.338, 12.73], [0.766, 2.033, 12.73], [0.0, 3.793, 14.123], [-0.777, 5.569, 15.471], [-1.149, 2.233, 15.471], [1.926, 3.579, 15.471], [0.0, 0.0, 14.63]], "layer": [0, 0, 0, 0, 0, 0, 0, 0, 0, 1, 1, 1, 1, 1, 1, 1, 1, 1]}, "notes_on_the_results": {"warnings": ["These spins may be false, since r²SCAN can give spins, and with them a band gap, to a metal that has neither."]}, "run_times": ["r²SCAN+rVV10 single points, 2 runs (9 atoms): 12 to 25 s each on 16 vCPUs (Intel Xeon).", "r²SCAN+rVV10 relaxation of the lattice in the DFT code, 2 runs (18 atoms): 819 to 1,050 s each on 16 vCPUs (Intel Xeon).", "r²SCAN+rVV10 relaxation, 3 runs (9 to 18 atoms): 18 to 171 s each on 16 vCPUs (AMD EPYC).", "r²SCAN+rVV10 single points, 66 runs (18 atoms): 20 to 265 s each on 16 vCPUs (AMD EPYC, Intel Xeon).", "r²SCAN+rVV10 band edges, 4 runs (9 to 18 atoms): 12 to 28 s each on 16 vCPUs (AMD EPYC).", "HSE06 band edges, 2 runs (9 to 18 atoms): 131 to 292 s each on 16 vCPUs (AMD EPYC)."]}